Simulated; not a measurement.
{"formula": "CaCuCrS3", "space_group": "P2_1/m", "property": "effective masses", "method": {"name": "r²SCAN without spin–orbit coupling or phonons, as the bare bands' conductivity masses, averaged over each edge's carriers at 300 K", "program": "The DFT code and BoltzTraP2 26.3.1", "known_error": "We have no test on magnets, whose masses depend strongly on the functional."}, "notes": ["A carrier's mass is the harmonic mean over directions.", "The distance to the next band is the least at one k-point, among the states within 0.1 eV of the edge.", "The moments are held in their order, which a real crystal may have lost at 300 K. Another order, even of nearly the same energy, can halve or double a heavy mass.", "Values are capped at 50 mₑ. A heavier mass is only rough, and the interpolation's noise can make it far too light.", "The remaining notes are on the crystal's structure and ground state.", "r²SCAN can choose the wrong magnetic order, or give one to a crystal that really has none."], "caution": "Some of these results are doubtful; see the notes after them.", "structure": {"cell": {"a": 7.368, "b": 3.668, "c": 8.228, "beta": 104.81}, "sites": [["Ca", "2e", 0.2023, 0.25, 0.2525], ["Cu", "2e", 0.0857, 0.25, 0.5904], ["Cr", "2e", 0.669, 0.25, 0.1559], ["S", "2e", 0.1151, 0.25, 0.8716], ["S", "2e", 0.554, 0.25, 0.8546], ["S", "2e", 0.7478, 0.25, 0.4676]], "relaxed_in": "r²SCAN", "starting_structure": "a calculated one from the Open Quantum Materials Database"}, "values": {"electron_mass_mₑ": 2.5, "electron_masses_by_direction_mₑ": {"along b": 1.0, "along c": 7.1, "normal to the bc plane": 12}, "electron_density_of_states_mass_mₑ": 4.4, "effective_density_of_conduction_states_at_300_K_per_cm3": 2.4e+20, "distance_to_the_next_conduction_band_of_its_spin_eV": 0.01, "hole_mass_mₑ": 1.1, "hole_masses_by_direction_mₑ": {"along b": 0.4, "normal to the bc plane": 6.5, "along c": "over 50"}, "hole_density_of_states_mass_mₑ": 3.2, "effective_density_of_valence_states_at_300_K_per_cm3": 1.4e+20, "distance_to_the_next_valence_band_of_its_spin_eV": 0.0}, "ground_state": {"method": "r²SCAN", "program": "dft", "energy_above_hull_meV_per_atom": 61, "magnetic_order": "antiferromagnetic"}, "notes_on_the_results": {"notes": ["Holes: 0.40 mₑ along b, 6.51 normal to the bc plane and 51 along c, with a harmonic mean of 1.12. Their density-of-states mass, with all bands and valleys, is 3.17 mₑ. At the edge's own wavevector, the next band of its spin lies 0.12 eV lower. Among the states within 0.1 eV of the edge, that vertical distance falls to zero.", "The gap of these bands, 0.70 eV, is well under HSE06's, 1.45, but HSE06 can overstate the gaps of such compounds, so either may be the nearer.", "The magnetic cell is twice as large as the crystal's primitive cell. That folds the bands, so the next band can be the same one, brought from another wavevector.", "The remaining notes are on the crystal's structure and ground state.", "Without a U, the gap in r²SCAN of a compound with moments on an open d shell can be several times too narrow."]}, "run_times": {"this_property": ["r²SCAN single point with band energies, 7 runs (24 atoms, 96 k-points, spin-polarised): from 28 s (bands at 1 k-point) to 1.9 min (bands at 320 k-points) on 16 vCPUs (AMD EPYC), summing to 7.4 min.", "BoltzTraP2, band interpolation and Boltzmann transport (24 atoms, 16 bands, 514 irreducible k-points): 24 s on 4 vCPUs (AMD EPYC).", "Together these used 2.0 vCPU-hours."]}}